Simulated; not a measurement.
{"formula": "Ca2PuHfN4", "space_group": "P2/m", "property": "band gap", "method": {"name": "HSE06, without phonons or spin–orbit coupling", "program": "dft", "known_error": "We have no test on such magnets, and in our tests on four magnetic dioxides of actinides HSE06 missed the measured gap by 0.3 eV on average."}, "notes": ["HSE06 with spin–orbit coupling isn't set up here for magnets.", "Spin–orbit coupling, which is left out, splits a partly filled f shell, and may change this gap markedly.", "Coordinates of k are in the reciprocal axes of the conventional cell.", "The remaining notes are on the crystal's structure and ground state.", "A partly filled 5f shell has several states in r²SCAN, and a calculation can end in one that is up to 0.1 eV per atom above the lowest, with another gap and another ranking of the magnetic orders.", "DFT can miss strong correlation in the 5f bands of plutonium, so the real states at the Fermi level may be quite different.", "r²SCAN can give a metal moments that are too large, or that the real one lacks, and can choose the wrong order."], "caution": "The crystal's structure or ground state is in some doubt; see the notes after the results.", "values": {"band_gap_eV": 1.1, "gap_type": "direct", "valence_top_at": "zone-boundary point k = (0.5, 0.5, −0.5)", "conduction_bottom_at": "zone-boundary point k = (0.5, 0.5, −0.5)", "least_direct_gap_eV": 1.1, "band_gap_with_spin_orbit_eV": null}, "structure": {"cell": {"a": 5.884, "b": 3.383, "c": 5.956, "beta": 109.13}, "sites": [["Ca", "1a", 0, 0, 0], ["Ca", "1e", 0.5, 0.5, 0], ["Pu", "1f", 0, 0.5, 0.5], ["Hf", "1g", 0.5, 0, 0.5], ["N", "2m", 0.2511, 0, 0.7155], ["N", "2n", 0.2704, 0.5, 0.2838]], "relaxed_in": "r²SCAN", "starting_structure": "a calculated one from the Alexandria database"}, "ground_state": {"method": "r²SCAN", "program": "dft", "energy_above_hull_meV_per_atom": 18, "band_gap_eV": 0.0, "band_gap_with_spin_orbit_eV": 0.0, "magnetic_order": "ferromagnetic", "kind_of_order_is_decided_in_this_method": false}, "notes_on_the_results": {"notes": ["Both edges belong to the majority spin.", "The structure was relaxed as a metal's, since r²SCAN leaves it no gap.", "The remaining notes are on the crystal's structure and ground state.", "The ground state's moments on plutonium are the spins alone, without the orbital moments that spin–orbit coupling brings. The real moments on plutonium, and their order, may be quite different, or they may vanish.", "The magnetic order is undecided, since the lowest states are too close to rank with confidence.", "The gap depends on the order: in r²SCAN and on the same k-points, another state, with opposed spins and no net moment, has a gap that is 0.12 eV wider.", "The ground state's bands, in r²SCAN, touch or overlap only slightly, and that functional can close a real gap."]}, "run_times": {"this_property": ["HSE06 single point, 2 runs (8 atoms, 128 k-points, spin-polarised): 3.5 to 4.3 min each on 16 vCPUs (Intel Xeon).", "PBEsol+U single point, 2 runs (8 atoms, 30 k-points, spin-polarised): 8 to 11 s each on 4 vCPUs (Intel Xeon).", "PBEsol+U search for the lowest filling of the orbitals (8 atoms, 30 k-points, spin-polarised, light settings): 30 s on 4 vCPUs (Intel Xeon).", "Together these used 2.2 vCPU-hours."]}}